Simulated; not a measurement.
{"series": "recombinative desorption, as the crystal changes (reaction: H* + H* → H₂(g); face: (001)-2×1; cover of the other sites: H; site: neighbouring atoms of two dimers in one row)", "what_changes": "the crystal", "about": "These values are gathered from the members' own records, and the series may have further members that aren't given here. A pair of members is compared in the methods that have both. The methods disagree on it if two put it in opposite orders, each by more than any stated margin, and it's otherwise too close to tell if one is within that margin. Signs are counted likewise. A percentage is null where the mean size is within the margin. Agreement between methods doesn't show that they're right.", "quantities": [{"quantity": "the barrier from the lowest earlier minimum on the surface to the saddle, in eV", "methods_and_checks": [{"for": ["Ge, at neighbouring atoms of two dimers in one row (Ge–H and Ge–H)"], "about": "Plane-wave PAW DFT on slabs in the DFT code, with no zero-point terms. A learned potential proposed the structures, r²SCAN+rVV10 converged them, and any other method is a single point on those. This sort of step missed our check against measurements. Against 6 measured barriers to the desorption of H₂ from Si, Ge and diamond, and of HCl and HBr from Ge, with zero-point terms added and the lowest of our mechanisms for each, r²SCAN+rVV10 was off by 0.33 eV on average (15% of their mean size), and too high in 4. On the same structures the error was 0.34 eV (15%) in HSE06-D3(BJ), 0.43 eV (19%) in rev-vdW-DF2, 0.49 eV (21%) in RPBE. Of 8 differences over 0.3 eV between those cases, r²SCAN+rVV10 had the right sign in 8, and was off by 0.63 eV (39%) on average. Most of the references rest on desorption peaks with an assumed prefactor, and are uncertain by about 15%. The largest misses, on diamond, are each for one mechanism. RPBE has no dispersion term, so can put a state that dispersion binds, as it does a large adsorbed molecule, far too high. The methods' agreement is therefore also counted without it. A value “on a cluster” is a hybrid's on the slab, corrected to the named method on a cluster that is cut from it, and so isn't independent of that hybrid's."}, {"for": ["Si, at neighbouring atoms of two dimers in one row (Si–H and Si–H)", "Si₀.₂₅Ge₀.₇₅, at neighbouring atoms of two dimers in one row (Si–H and Si–H)", "Si₀.₅Ge₀.₅, at neighbouring atoms of two dimers in one row (Si–H and Si–H)", "Si₀.₇₅Ge₀.₂₅, at neighbouring atoms of two dimers in one row (Si–H and Si–H)"], "about": "Plane-wave PAW DFT on slabs in the DFT code, with no zero-point terms. A learned potential proposed the structures, r²SCAN+rVV10 converged them, and any other method is a single point on those. This sort of step missed our check against measurements. Against 6 measured barriers to the desorption of H₂ from Si, Ge and diamond, and of HCl and HBr from Ge, with zero-point terms added and the lowest of our mechanisms for each, r²SCAN+rVV10 was off by 0.33 eV on average (15% of their mean size), and too high in 4. On the same structures the error was 0.34 eV (15%) in HSE06-D3(BJ), 0.43 eV (19%) in rev-vdW-DF2, 0.49 eV (21%) in RPBE. Of 8 differences over 0.3 eV between those cases, r²SCAN+rVV10 had the right sign in 8, and was off by 0.63 eV (39%) on average. Most of the references rest on desorption peaks with an assumed prefactor, and are uncertain by about 15%. The largest misses, on diamond, are each for one mechanism. RPBE has no dispersion term, so can put a state that dispersion binds, as it does a large adsorbed molecule, far too high. The methods' agreement is therefore also counted without it."}], "members": [{"member": "Ge, at neighbouring atoms of two dimers in one row (Ge–H and Ge–H)", "r²SCAN+rVV10": 1.66, "HSE06-D3(BJ)": 1.72, "rev-vdW-DF2": 1.33, "RPBE": 1.4, "ωB97M-V on a cluster": 2.23}, {"member": "Si, at neighbouring atoms of two dimers in one row (Si–H and Si–H)", "r²SCAN+rVV10": 2.33, "HSE06-D3(BJ)": 2.31, "rev-vdW-DF2": 2.08, "RPBE": 2.13, "ωB97M-V": 2.84}, {"member": "Si₀.₂₅Ge₀.₇₅, at neighbouring atoms of two dimers in one row (Si–H and Si–H)", "r²SCAN+rVV10": 2.38, "HSE06-D3(BJ)": 2.36, "rev-vdW-DF2": 2.09, "RPBE": 2.15}, {"member": "Si₀.₅Ge₀.₅, at neighbouring atoms of two dimers in one row (Si–H and Si–H)", "r²SCAN+rVV10": 2.36, "HSE06-D3(BJ)": 2.34, "rev-vdW-DF2": 2.1, "RPBE": 2.15, "ωB97M-V": 2.86}, {"member": "Si₀.₇₅Ge₀.₂₅, at neighbouring atoms of two dimers in one row (Si–H and Si–H)", "r²SCAN+rVV10": 2.35, "HSE06-D3(BJ)": 2.32, "rev-vdW-DF2": 2.09, "RPBE": 2.13, "ωB97M-V": 2.84}], "agreement": {"margin": 0.03, "all methods but RPBE and ωB97M-V on a cluster": {"on_each_member's_sign": {"agree": 5, "disagree": 0}, "on_each_pair's_order": {"agree": 4, "disagree": 0, "too_close_to_tell": 6}}, "all methods": {"on_each_member's_sign": {"agree": 5, "disagree": 0}, "on_each_pair's_order": {"agree": 4, "disagree": 0, "too_close_to_tell": 6}}, "HSE06-D3(BJ) against r²SCAN+rVV10": {"on_each_member's_sign": {"agree": 5, "disagree": 0}, "on_each_pair's_order": {"agree": 5, "disagree": 0, "too_close_to_tell": 5}, "mean_difference": -0.006, "mean_absolute_difference_as_percent_of_the_mean_size": 1.4, "mean_absolute_difference_in_changes_between_members_as_percent_of_their_mean_size": 12.2}, "rev-vdW-DF2 against r²SCAN+rVV10": {"on_each_member's_sign": {"agree": 5, "disagree": 0}, "on_each_pair's_order": {"agree": 4, "disagree": 0, "too_close_to_tell": 6}, "mean_difference": -0.278, "mean_absolute_difference_as_percent_of_the_mean_size": 12.5, "mean_absolute_difference_in_changes_between_members_as_percent_of_their_mean_size": 12.9}, "ωB97M-V against r²SCAN+rVV10": {"on_each_member's_sign": {"agree": 3, "disagree": 0}, "on_each_pair's_order": {"agree": 0, "disagree": 0, "too_close_to_tell": 3}, "mean_difference": 0.5, "mean_absolute_difference_as_percent_of_the_mean_size": 21.3, "mean_absolute_difference_in_changes_between_members_as_percent_of_their_mean_size": null}, "RPBE against r²SCAN+rVV10": {"on_each_member's_sign": {"agree": 5, "disagree": 0}, "on_each_pair's_order": {"agree": 4, "disagree": 0, "too_close_to_tell": 6}, "mean_difference": -0.224, "mean_absolute_difference_as_percent_of_the_mean_size": 10.1, "mean_absolute_difference_in_changes_between_members_as_percent_of_their_mean_size": 9.5}}}, {"quantity": "the largest rise on the whole way from the reactants to the products, any desorption included, in eV", "methods_and_checks": [{"for": ["Ge, at neighbouring atoms of two dimers in one row (Ge–H and Ge–H)"], "about": "Plane-wave PAW DFT on slabs in the DFT code, with no zero-point terms. A learned potential proposed the structures, r²SCAN+rVV10 converged them, and any other method is a single point on those. This sort of step missed our check against measurements. Against 6 measured barriers to the desorption of H₂ from Si, Ge and diamond, and of HCl and HBr from Ge, with zero-point terms added and the lowest of our mechanisms for each, r²SCAN+rVV10 was off by 0.33 eV on average (15% of their mean size), and too high in 4. On the same structures the error was 0.34 eV (15%) in HSE06-D3(BJ), 0.43 eV (19%) in rev-vdW-DF2, 0.49 eV (21%) in RPBE. Of 8 differences over 0.3 eV between those cases, r²SCAN+rVV10 had the right sign in 8, and was off by 0.63 eV (39%) on average. Most of the references rest on desorption peaks with an assumed prefactor, and are uncertain by about 15%. The largest misses, on diamond, are each for one mechanism. RPBE has no dispersion term, so can put a state that dispersion binds, as it does a large adsorbed molecule, far too high. The methods' agreement is therefore also counted without it. A value “on a cluster” is a hybrid's on the slab, corrected to the named method on a cluster that is cut from it, and so isn't independent of that hybrid's."}, {"for": ["Si, at neighbouring atoms of two dimers in one row (Si–H and Si–H)", "Si₀.₂₅Ge₀.₇₅, at neighbouring atoms of two dimers in one row (Si–H and Si–H)", "Si₀.₅Ge₀.₅, at neighbouring atoms of two dimers in one row (Si–H and Si–H)", "Si₀.₇₅Ge₀.₂₅, at neighbouring atoms of two dimers in one row (Si–H and Si–H)"], "about": "Plane-wave PAW DFT on slabs in the DFT code, with no zero-point terms. A learned potential proposed the structures, r²SCAN+rVV10 converged them, and any other method is a single point on those. This sort of step missed our check against measurements. Against 6 measured barriers to the desorption of H₂ from Si, Ge and diamond, and of HCl and HBr from Ge, with zero-point terms added and the lowest of our mechanisms for each, r²SCAN+rVV10 was off by 0.33 eV on average (15% of their mean size), and too high in 4. On the same structures the error was 0.34 eV (15%) in HSE06-D3(BJ), 0.43 eV (19%) in rev-vdW-DF2, 0.49 eV (21%) in RPBE. Of 8 differences over 0.3 eV between those cases, r²SCAN+rVV10 had the right sign in 8, and was off by 0.63 eV (39%) on average. Most of the references rest on desorption peaks with an assumed prefactor, and are uncertain by about 15%. The largest misses, on diamond, are each for one mechanism. RPBE has no dispersion term, so can put a state that dispersion binds, as it does a large adsorbed molecule, far too high. The methods' agreement is therefore also counted without it."}], "members": [{"member": "Ge, at neighbouring atoms of two dimers in one row (Ge–H and Ge–H)", "r²SCAN+rVV10": 1.66, "HSE06-D3(BJ)": 1.72, "rev-vdW-DF2": 1.33, "RPBE": 1.4, "ωB97M-V on a cluster": 2.23}, {"member": "Si, at neighbouring atoms of two dimers in one row (Si–H and Si–H)", "r²SCAN+rVV10": 2.33, "HSE06-D3(BJ)": 2.33, "rev-vdW-DF2": 2.24, "RPBE": 2.13, "ωB97M-V": 2.84}, {"member": "Si₀.₂₅Ge₀.₇₅, at neighbouring atoms of two dimers in one row (Si–H and Si–H)", "r²SCAN+rVV10": 2.38, "HSE06-D3(BJ)": 2.36, "rev-vdW-DF2": 2.22, "RPBE": 2.15}, {"member": "Si₀.₅Ge₀.₅, at neighbouring atoms of two dimers in one row (Si–H and Si–H)", "r²SCAN+rVV10": 2.36, "HSE06-D3(BJ)": 2.36, "rev-vdW-DF2": 2.26, "RPBE": 2.15, "ωB97M-V": 2.86}, {"member": "Si₀.₇₅Ge₀.₂₅, at neighbouring atoms of two dimers in one row (Si–H and Si–H)", "r²SCAN+rVV10": 2.35, "HSE06-D3(BJ)": 2.35, "rev-vdW-DF2": 2.25, "RPBE": 2.14, "ωB97M-V": 2.84}], "agreement": {"margin": 0.03, "all methods but RPBE and ωB97M-V on a cluster": {"on_each_member's_sign": {"agree": 5, "disagree": 0}, "on_each_pair's_order": {"agree": 4, "disagree": 0, "too_close_to_tell": 6}}, "all methods": {"on_each_member's_sign": {"agree": 5, "disagree": 0}, "on_each_pair's_order": {"agree": 4, "disagree": 0, "too_close_to_tell": 6}}, "HSE06-D3(BJ) against r²SCAN+rVV10": {"on_each_member's_sign": {"agree": 5, "disagree": 0}, "on_each_pair's_order": {"agree": 4, "disagree": 0, "too_close_to_tell": 6}, "mean_difference": 0.008, "mean_absolute_difference_as_percent_of_the_mean_size": 0.7, "mean_absolute_difference_in_changes_between_members_as_percent_of_their_mean_size": 10.9}, "rev-vdW-DF2 against r²SCAN+rVV10": {"on_each_member's_sign": {"agree": 5, "disagree": 0}, "on_each_pair's_order": {"agree": 4, "disagree": 0, "too_close_to_tell": 6}, "mean_difference": -0.156, "mean_absolute_difference_as_percent_of_the_mean_size": 7.0, "mean_absolute_difference_in_changes_between_members_as_percent_of_their_mean_size": 36.7}, "ωB97M-V against r²SCAN+rVV10": {"on_each_member's_sign": {"agree": 3, "disagree": 0}, "on_each_pair's_order": {"agree": 0, "disagree": 0, "too_close_to_tell": 3}, "mean_difference": 0.5, "mean_absolute_difference_as_percent_of_the_mean_size": 21.3, "mean_absolute_difference_in_changes_between_members_as_percent_of_their_mean_size": null}, "RPBE against r²SCAN+rVV10": {"on_each_member's_sign": {"agree": 5, "disagree": 0}, "on_each_pair's_order": {"agree": 4, "disagree": 0, "too_close_to_tell": 6}, "mean_difference": -0.222, "mean_absolute_difference_as_percent_of_the_mean_size": 10.0, "mean_absolute_difference_in_changes_between_members_as_percent_of_their_mean_size": 9.5}}}, {"quantity": "the reaction energy, in eV", "methods_and_checks": [{"for": ["Ge, at neighbouring atoms of two dimers in one row (Ge–H and Ge–H)"], "about": "Plane-wave PAW DFT on slabs in the DFT code, with no zero-point terms. A learned potential proposed the structures, r²SCAN+rVV10 converged them, and any other method is a single point on those. This sort of step missed our check against measurements. Against 6 measured barriers to the desorption of H₂ from Si, Ge and diamond, and of HCl and HBr from Ge, with zero-point terms added and the lowest of our mechanisms for each, r²SCAN+rVV10 was off by 0.33 eV on average (15% of their mean size), and too high in 4. On the same structures the error was 0.34 eV (15%) in HSE06-D3(BJ), 0.43 eV (19%) in rev-vdW-DF2, 0.49 eV (21%) in RPBE. Of 8 differences over 0.3 eV between those cases, r²SCAN+rVV10 had the right sign in 8, and was off by 0.63 eV (39%) on average. Most of the references rest on desorption peaks with an assumed prefactor, and are uncertain by about 15%. The largest misses, on diamond, are each for one mechanism. RPBE has no dispersion term, so can put a state that dispersion binds, as it does a large adsorbed molecule, far too high. The methods' agreement is therefore also counted without it. A value “on a cluster” is a hybrid's on the slab, corrected to the named method on a cluster that is cut from it, and so isn't independent of that hybrid's."}, {"for": ["Si, at neighbouring atoms of two dimers in one row (Si–H and Si–H)", "Si₀.₂₅Ge₀.₇₅, at neighbouring atoms of two dimers in one row (Si–H and Si–H)", "Si₀.₅Ge₀.₅, at neighbouring atoms of two dimers in one row (Si–H and Si–H)", "Si₀.₇₅Ge₀.₂₅, at neighbouring atoms of two dimers in one row (Si–H and Si–H)"], "about": "Plane-wave PAW DFT on slabs in the DFT code, with no zero-point terms. A learned potential proposed the structures, r²SCAN+rVV10 converged them, and any other method is a single point on those. This sort of step missed our check against measurements. Against 6 measured barriers to the desorption of H₂ from Si, Ge and diamond, and of HCl and HBr from Ge, with zero-point terms added and the lowest of our mechanisms for each, r²SCAN+rVV10 was off by 0.33 eV on average (15% of their mean size), and too high in 4. On the same structures the error was 0.34 eV (15%) in HSE06-D3(BJ), 0.43 eV (19%) in rev-vdW-DF2, 0.49 eV (21%) in RPBE. Of 8 differences over 0.3 eV between those cases, r²SCAN+rVV10 had the right sign in 8, and was off by 0.63 eV (39%) on average. Most of the references rest on desorption peaks with an assumed prefactor, and are uncertain by about 15%. The largest misses, on diamond, are each for one mechanism. RPBE has no dispersion term, so can put a state that dispersion binds, as it does a large adsorbed molecule, far too high. The methods' agreement is therefore also counted without it."}], "members": [{"member": "Ge, at neighbouring atoms of two dimers in one row (Ge–H and Ge–H)", "r²SCAN+rVV10": 1.65, "HSE06-D3(BJ)": 1.67, "rev-vdW-DF2": 1.18, "RPBE": 1.08, "ωB97M-V on a cluster": 1.8}, {"member": "Si, at neighbouring atoms of two dimers in one row (Si–H and Si–H)", "r²SCAN+rVV10": 2.31, "HSE06-D3(BJ)": 2.33, "rev-vdW-DF2": 2.24, "RPBE": 2.09, "ωB97M-V": 2.71}, {"member": "Si₀.₂₅Ge₀.₇₅, at neighbouring atoms of two dimers in one row (Si–H and Si–H)", "r²SCAN+rVV10": 2.33, "HSE06-D3(BJ)": 2.35, "rev-vdW-DF2": 2.22, "RPBE": 2.09}, {"member": "Si₀.₅Ge₀.₅, at neighbouring atoms of two dimers in one row (Si–H and Si–H)", "r²SCAN+rVV10": 2.34, "HSE06-D3(BJ)": 2.36, "rev-vdW-DF2": 2.26, "RPBE": 2.11, "ωB97M-V": 2.75}, {"member": "Si₀.₇₅Ge₀.₂₅, at neighbouring atoms of two dimers in one row (Si–H and Si–H)", "r²SCAN+rVV10": 2.33, "HSE06-D3(BJ)": 2.35, "rev-vdW-DF2": 2.25, "RPBE": 2.1, "ωB97M-V": 2.73}], "agreement": {"margin": 0.03, "all methods but RPBE and ωB97M-V on a cluster": {"on_each_member's_sign": {"agree": 5, "disagree": 0}, "on_each_pair's_order": {"agree": 4, "disagree": 0, "too_close_to_tell": 6}}, "all methods": {"on_each_member's_sign": {"agree": 5, "disagree": 0}, "on_each_pair's_order": {"agree": 4, "disagree": 0, "too_close_to_tell": 6}}, "HSE06-D3(BJ) against r²SCAN+rVV10": {"on_each_member's_sign": {"agree": 5, "disagree": 0}, "on_each_pair's_order": {"agree": 4, "disagree": 0, "too_close_to_tell": 6}, "mean_difference": 0.02, "mean_absolute_difference_as_percent_of_the_mean_size": 0.9, "mean_absolute_difference_in_changes_between_members_as_percent_of_their_mean_size": 0.0}, "rev-vdW-DF2 against r²SCAN+rVV10": {"on_each_member's_sign": {"agree": 5, "disagree": 0}, "on_each_pair's_order": {"agree": 4, "disagree": 0, "too_close_to_tell": 6}, "mean_difference": -0.162, "mean_absolute_difference_as_percent_of_the_mean_size": 7.4, "mean_absolute_difference_in_changes_between_members_as_percent_of_their_mean_size": 59.3}, "ωB97M-V against r²SCAN+rVV10": {"on_each_member's_sign": {"agree": 3, "disagree": 0}, "on_each_pair's_order": {"agree": 0, "disagree": 0, "too_close_to_tell": 3}, "mean_difference": 0.403, "mean_absolute_difference_as_percent_of_the_mean_size": 17.3, "mean_absolute_difference_in_changes_between_members_as_percent_of_their_mean_size": null}, "RPBE against r²SCAN+rVV10": {"on_each_member's_sign": {"agree": 5, "disagree": 0}, "on_each_pair's_order": {"agree": 4, "disagree": 0, "too_close_to_tell": 6}, "mean_difference": -0.298, "mean_absolute_difference_as_percent_of_the_mean_size": 13.6, "mean_absolute_difference_in_changes_between_members_as_percent_of_their_mean_size": 50.7}}}]}